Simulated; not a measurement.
{"formula": "Sr2SnSi", "space_group": "Amm2", "property": "electric field gradients and quadrupole couplings", "method": {"name": "r²SCAN", "program": "dft", "known_error": "In our tests on 74 crystals, 83 quadrupole couplings of various elements lay typically 10% from the measured ones, and within 25% four times in five, though small ones can be far off."}, "notes": ["The gradients are for atoms at rest. Vzz is the tensor's principal value of largest size. A coupling is the size of eQVzz/h, for the isotope's tabulated quadrupole moment Q (Stone, IAEA, INDC(NDS)-0833, 2021). A site's number counts its element's sites in the structure's order.", "Spin–orbit coupling is left out, which can move the gradients at and beside Sn. In our tests it moved some heavy elements' by next to nothing, and Bi's in Bi₂Se₃ by over half."], "caution": "Some of these results are doubtful; see the notes after them.", "values": {"sites": {"Sr1": {"Vzz_1e21_V_per_m2": -1.27, "asymmetry": 0.51, "Vzz_axis": "along a", "isotope": "87Sr", "quadrupole_coupling_size_MHz": 9.39, "highest_NQR_line_MHz": 1.53}, "Sr2": {"Vzz_1e21_V_per_m2": -2.11, "asymmetry": 0.07, "Vzz_axis": "along a", "isotope": "87Sr", "quadrupole_coupling_size_MHz": 15.6, "highest_NQR_line_MHz": 2.6}, "Sn": {"Vzz_1e21_V_per_m2": -18.6, "asymmetry": 0.67}, "Si": {"Vzz_1e21_V_per_m2": -4.02, "asymmetry": 0.7}}}, "structure": {"cell": {"a": 4.305, "b": 4.979, "c": 11.707}, "sites": [["Sr", "2a", 0, 0, 0], ["Sr", "2b", 0.5, 0, 0.2753], ["Sn", "2a", 0, 0, 0.705], ["Si", "2b", 0.5, 0, 0.5605]], "relaxed_in": "r²SCAN", "starting_structure": "a calculated one from the Open Quantum Materials Database"}, "ground_state": {"method": "r²SCAN", "program": "dft", "energy_above_hull_meV_per_atom": 41, "magnetic_order": "none"}, "notes_on_the_results": {"notes": ["At Sn and Si, a coarser mesh of k-points may change the gradient by up to a quarter, or by 0.04 × 10²¹ V/m² where it is small."]}, "run_times": {"this_property": ["r²SCAN single point with electric field gradients, 2 runs (4 atoms): 12 s (3,234 k-points) and 26 s (7,800 k-points) on 16 vCPUs (AMD EPYC)."]}}